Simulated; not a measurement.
{"series": "Core levels after adsorption of RuO4 on monoclinic HfO₂(001)", "what_changes": "how the surface is ended", "about": "These values are gathered from the members' own records, and the series may have further members that aren't given here. A pair of members is compared in the methods that have both. The methods disagree on it if two put it in opposite orders, each by more than any stated margin, and it's otherwise too close to tell if one is within that margin. Signs are counted likewise. A percentage is null where the mean size is within the margin. Agreement between methods doesn't show that they're right.", "quantities": [{"quantity": "Ru 3d5/2 binding energy from the clean face's vacuum level, in eV", "methods_and_checks": ["Plane-wave PAW DFT in VASP 6.6.1, as the difference of total energies with and without a core hole, corrected on a surface for the hole's periodic images. Each functional takes the same structure, which r²SCAN+rVV10 in our DFT code relaxed, mostly from a learned potential's proposal. Each element's binding energies are tied to one measured line, so the functionals' agreement on their size shows little, and it's their changes between members that test them. The runs have a frozen core, and on our test molecules r²SCAN's 2p shifts of Al, Si, P and S were on average 6 to 7% larger than all-electron PySCF's, by up to 0.6 eV, and some metals' were off by as large a share or more. A small shift whose initial- and final-state parts nearly cancel can be off by a larger one. A member with unlike atoms of an element gives the sort that its note names. Unless the quantity names an element, that atom can be of another element from one member to the next, as the one that binds comes first. Outside metals each face has its own zero, its vacuum level, so a change of binding energy between faces includes that of their potentials, and spectra wouldn't show it as it stands. Members can differ in their site and coverage, and their own records have the known errors."], "members": [{"member": "bare monoclinic HfO₂(001)", "note": "3d5/2 of Ru in RuO4, bonded to 4 O, and to O of the surface; its own record has a doubt; its sort is unchecked against measurements. Its energy was slow to settle, probably as electrons drifted into a level that the hole pulls down, so every functional's value may include some or all of that transfer.", "r²SCAN": 291.34, "HSE06": 292.07, "PBEsol": 290.65}, {"member": "aminated monoclinic HfO₂(001), with 3.8 bridging NH₂ and 3.8 bridging OH per nm²", "note": "3d5/2 of Ru in RuO4, bonded to 4 O, and to N of the surface; its own record has a doubt; its sort is unchecked against measurements. Its energy was slow to settle, probably as electrons drifted into a level that the hole pulls down, so every functional's value may include some or all of that transfer. Its values, but for PBEsol's, are from a second start, which stops sooner, with less transfer of electrons, and where a transfer is real the first may be the better.", "HSE06": 292.32, "PBEsol": 290.85}]}, {"quantity": "shift from free RuO4's Ru bonded to 4 O, in eV", "methods_and_checks": ["Plane-wave PAW DFT in VASP 6.6.1, as the difference of total energies with and without a core hole, corrected on a surface for the hole's periodic images. Each functional takes the same structure, which r²SCAN+rVV10 in our DFT code relaxed, mostly from a learned potential's proposal. Each element's binding energies are tied to one measured line, so the functionals' agreement on their size shows little, and it's their changes between members that test them. The runs have a frozen core, and on our test molecules r²SCAN's 2p shifts of Al, Si, P and S were on average 6 to 7% larger than all-electron PySCF's, by up to 0.6 eV, and some metals' were off by as large a share or more. A small shift whose initial- and final-state parts nearly cancel can be off by a larger one. A member with unlike atoms of an element gives the sort that its note names. Unless the quantity names an element, that atom can be of another element from one member to the next, as the one that binds comes first. Outside metals each face has its own zero, its vacuum level, so a change of binding energy between faces includes that of their potentials, and spectra wouldn't show it as it stands. Members can differ in their site and coverage, and their own records have the known errors."], "members": [{"member": "bare monoclinic HfO₂(001)", "note": "3d5/2 of Ru in RuO4, bonded to 4 O, and to O of the surface; counted from free RuO4's Ru bonded to 4 O; its own record has a doubt; its sort is unchecked against measurements. Its energy was slow to settle, probably as electrons drifted into a level that the hole pulls down, so every functional's value may include some or all of that transfer.", "r²SCAN": -4.31, "HSE06": -4.14, "PBEsol": -4.2}, {"member": "aminated monoclinic HfO₂(001), with 3.8 bridging NH₂ and 3.8 bridging OH per nm²", "note": "3d5/2 of Ru in RuO4, bonded to 4 O, and to N of the surface; counted from free RuO4's Ru bonded to 4 O; its own record has a doubt; its sort is unchecked against measurements. Its energy was slow to settle, probably as electrons drifted into a level that the hole pulls down, so every functional's value may include some or all of that transfer. Its values, but for PBEsol's, are from a second start, which stops sooner, with less transfer of electrons, and where a transfer is real the first may be the better.", "HSE06": -3.89, "PBEsol": -3.99}]}, {"quantity": "O 1s binding energy from the clean face's vacuum level, in eV", "methods_and_checks": ["Plane-wave PAW DFT in VASP 6.6.1, as the difference of total energies with and without a core hole, corrected on a surface for the hole's periodic images. Each functional takes the same structure, which r²SCAN+rVV10 in our DFT code relaxed, mostly from a learned potential's proposal. Each element's binding energies are tied to one measured line, so the functionals' agreement on their size shows little, and it's their changes between members that test them. The runs have a frozen core, and on our test molecules r²SCAN's 2p shifts of Al, Si, P and S were on average 6 to 7% larger than all-electron PySCF's, by up to 0.6 eV, and some metals' were off by as large a share or more. A small shift whose initial- and final-state parts nearly cancel can be off by a larger one. A member with unlike atoms of an element gives the sort that its note names. Unless the quantity names an element, that atom can be of another element from one member to the next, as the one that binds comes first. Outside metals each face has its own zero, its vacuum level, so a change of binding energy between faces includes that of their potentials, and spectra wouldn't show it as it stands. Members can differ in their site and coverage, and their own records have the known errors."], "members": [{"member": "bare monoclinic HfO₂(001)", "note": "1s of O in RuO4, bonded to Ru, and to 2 Hf of the surface; its sort is unchecked against measurements", "r²SCAN": 536.49, "HSE06": 536.61, "PBEsol": 536.63}, {"member": "fluorinated monoclinic HfO₂(001), with 7.6 bridging F per nm²", "note": "1s of O in RuO4, bonded to Ru, and to Hf of the surface; its own record has a doubt; its sort is unchecked against measurements. Its energy was slow to settle, probably as electrons drifted into a level that the hole pulls down, so every functional's value may include some or all of that transfer. Its values, but for PBEsol's, are from a second start, which stops sooner, with less transfer of electrons, and where a transfer is real the first may be the better.", "HSE06": 538.44, "PBEsol": 538.31}, {"member": "aminated monoclinic HfO₂(001), with 3.8 bridging NH₂ and 3.8 bridging OH per nm²", "note": "1s of O in RuO4, bonded to Ru, and to 2 Hf of the surface; its own record has a doubt; its sort is unchecked against measurements. Its energy was slow to settle, probably as electrons drifted into a level that the hole pulls down, so every functional's value may include some or all of that transfer. Its values, but for PBEsol's, are from a second start, which stops sooner, with less transfer of electrons, and where a transfer is real the first may be the better.", "HSE06": 535.4, "PBEsol": 535.38}, {"member": "hydroxylated monoclinic HfO₂(001), with 7.6 bridging OH per nm²", "note": "1s of O in RuO4, bonded to Ru, and to Hf of the surface; its own record has a doubt; its sort is unchecked against measurements. Its energy was slow to settle, probably as electrons drifted into a level that the hole pulls down, so every functional's value may include some or all of that transfer. Its values, but for PBEsol's, are from a second start, which stops sooner, with less transfer of electrons, and where a transfer is real the first may be the better.", "HSE06": 537.19, "PBEsol": 537.04}]}, {"quantity": "shift from free RuO4's O bonded to Ru, in eV", "methods_and_checks": ["Plane-wave PAW DFT in VASP 6.6.1, as the difference of total energies with and without a core hole, corrected on a surface for the hole's periodic images. Each functional takes the same structure, which r²SCAN+rVV10 in our DFT code relaxed, mostly from a learned potential's proposal. Each element's binding energies are tied to one measured line, so the functionals' agreement on their size shows little, and it's their changes between members that test them. The runs have a frozen core, and on our test molecules r²SCAN's 2p shifts of Al, Si, P and S were on average 6 to 7% larger than all-electron PySCF's, by up to 0.6 eV, and some metals' were off by as large a share or more. A small shift whose initial- and final-state parts nearly cancel can be off by a larger one. A member with unlike atoms of an element gives the sort that its note names. Unless the quantity names an element, that atom can be of another element from one member to the next, as the one that binds comes first. Outside metals each face has its own zero, its vacuum level, so a change of binding energy between faces includes that of their potentials, and spectra wouldn't show it as it stands. Members can differ in their site and coverage, and their own records have the known errors."], "members": [{"member": "bare monoclinic HfO₂(001)", "note": "1s of O in RuO4, bonded to Ru, and to 2 Hf of the surface; counted from free RuO4's O bonded to Ru; its sort is unchecked against measurements", "r²SCAN": -2.83, "HSE06": -2.78, "PBEsol": -2.79}, {"member": "fluorinated monoclinic HfO₂(001), with 7.6 bridging F per nm²", "note": "1s of O in RuO4, bonded to Ru, and to Hf of the surface; counted from free RuO4's O bonded to Ru; its own record has a doubt; its sort is unchecked against measurements. Its energy was slow to settle, probably as electrons drifted into a level that the hole pulls down, so every functional's value may include some or all of that transfer. Its values, but for PBEsol's, are from a second start, which stops sooner, with less transfer of electrons, and where a transfer is real the first may be the better.", "HSE06": -0.94, "PBEsol": -1.1}, {"member": "aminated monoclinic HfO₂(001), with 3.8 bridging NH₂ and 3.8 bridging OH per nm²", "note": "1s of O in RuO4, bonded to Ru, and to 2 Hf of the surface; counted from free RuO4's O bonded to Ru; its own record has a doubt; its sort is unchecked against measurements. Its energy was slow to settle, probably as electrons drifted into a level that the hole pulls down, so every functional's value may include some or all of that transfer. Its values, but for PBEsol's, are from a second start, which stops sooner, with less transfer of electrons, and where a transfer is real the first may be the better.", "r²SCAN": -4.06, "HSE06": -3.99}, {"member": "hydroxylated monoclinic HfO₂(001), with 7.6 bridging OH per nm²", "note": "1s of O in RuO4, bonded to Ru, and to Hf of the surface; counted from free RuO4's O bonded to Ru; its own record has a doubt; its sort is unchecked against measurements. Its energy was slow to settle, probably as electrons drifted into a level that the hole pulls down, so every functional's value may include some or all of that transfer. Its values, but for PBEsol's, are from a second start, which stops sooner, with less transfer of electrons, and where a transfer is real the first may be the better.", "HSE06": -2.19, "PBEsol": -2.37}]}, {"quantity": "shift from the substrate's own line, of a surface atom that the species has changed, in eV", "methods_and_checks": ["Plane-wave PAW DFT in VASP 6.6.1, as the difference of total energies with and without a core hole, corrected on a surface for the hole's periodic images. Each functional takes the same structure, which r²SCAN+rVV10 in our DFT code relaxed, mostly from a learned potential's proposal. Each element's binding energies are tied to one measured line, so the functionals' agreement on their size shows little, and it's their changes between members that test them. The runs have a frozen core, and on our test molecules r²SCAN's 2p shifts of Al, Si, P and S were on average 6 to 7% larger than all-electron PySCF's, by up to 0.6 eV, and some metals' were off by as large a share or more. A small shift whose initial- and final-state parts nearly cancel can be off by a larger one. A member with unlike atoms of an element gives the sort that its note names. Unless the quantity names an element, that atom can be of another element from one member to the next, as the one that binds comes first. Outside metals each face has its own zero, its vacuum level, so a change of binding energy between faces includes that of their potentials, and spectra wouldn't show it as it stands. Members can differ in their site and coverage, and their own records have the known errors."], "members": [{"member": "bare monoclinic HfO₂(001)", "note": "4f7/2 of surface Hf bonded to 4 O, and to 2 O of the species; its sort is unchecked against measurements", "r²SCAN": -0.07, "HSE06": -0.05, "PBEsol": -0.05}, {"member": "fluorinated monoclinic HfO₂(001), with 7.6 bridging F per nm²", "note": "4f7/2 of surface Hf bonded to 4 O and 2 F, and to O of the species; its sort is unchecked against measurements", "r²SCAN": 0.14, "HSE06": 0.15, "PBEsol": 0.14}, {"member": "aminated monoclinic HfO₂(001), with 3.8 bridging NH₂ and 3.8 bridging OH per nm²", "note": "4f7/2 of surface Hf bonded to 5 O and N, and to O of the species; its sort is unchecked against measurements", "r²SCAN": -0.11, "HSE06": -0.07, "PBEsol": -0.11}, {"member": "hydroxylated monoclinic HfO₂(001), with 7.6 bridging OH per nm²", "note": "4f7/2 of surface Hf bonded to 6 O, and to O of the species; its sort is unchecked against measurements", "r²SCAN": 0.12, "HSE06": 0.14, "PBEsol": 0.12}], "agreement": {"margin": 0.1, "all methods": {"on_each_member's_sign": {"agree": 2, "disagree": 0, "too_close_to_tell": 2}, "on_each_pair's_order": {"agree": 4, "disagree": 0, "too_close_to_tell": 2}}, "HSE06 against r²SCAN": {"on_each_member's_sign": {"agree": 2, "disagree": 0, "too_close_to_tell": 2}, "on_each_pair's_order": {"agree": 4, "disagree": 0, "too_close_to_tell": 2}, "mean_difference": 0.0225, "mean_absolute_difference_as_percent_of_the_mean_size": 20.5, "mean_absolute_difference_in_changes_between_members_as_percent_of_their_mean_size": 9.6}, "PBEsol against r²SCAN": {"on_each_member's_sign": {"agree": 3, "disagree": 0, "too_close_to_tell": 1}, "on_each_pair's_order": {"agree": 4, "disagree": 0, "too_close_to_tell": 2}, "mean_difference": 0.005, "mean_absolute_difference_as_percent_of_the_mean_size": 4.5, "mean_absolute_difference_in_changes_between_members_as_percent_of_their_mean_size": 6.4}}}]}